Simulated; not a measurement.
{"step": "Ti(CH3)Cl* → TiCl* + CH3*", "face": "C49-TiSi₂(021)", "about": "Part of a network of reactions for the thermal atomic layer deposition of TiSi2 on itself. The slab was cut from the crystal at rev-vdW-DF2's lattice (a = 3.537, b = 13.585, c = 3.572 Å), and is 8.6 Å thick, with its lowest 56% of atoms held and Si outermost. In rev-vdW-DF2 it had the lowest surface energy, by only 0.1%, of 34 endings of 9 low-index faces that aren't polar, each in its smallest cell, at chemical potentials midway between those of the film's equilibria with its two neighbouring solids. In rev-vdW-DF2's tests of this slab with Cl, CO and an adatom, a finer k-mesh than the energies' moved an energy of adsorption by up to 0.010 eV (0.7%), a wider cell (where the site was the same) by 0.01 eV (0.8%), and more held layers by 0.04 eV (3.3%), where the percentages are of those energies' mean size. By rev-vdW-DF2's static energies this ending would take up more Si even at the film's Si-poor limit, so a lone fragment here binds to a face that would probably be partly covered. The solid TiSi2 of a cycle's reactions is the usual form, against which this one's static energy is -0.015 eV an atom in rev-vdW-DF2. The film is taken to be this form of the crystal, though it may grow in another, or be amorphous.", "method": "Plane-wave PAW DFT in our DFT code. rev-vdW-DF2 made the structures and vibrations, from starts that learned potentials proposed, and r²SCAN+rVV10, optB88-vdW and RPBE are single points on those structures. optB88-vdW is close kin to rev-vdW-DF2, so their agreement shows little, and RPBE has no dispersion, so it binds large fragments too weakly. A star marks what is adsorbed. Each fragment is alone in its cell on a clean face, where a film that grows is crowded and rough. Energies are electronic, with no zero-point energy unless they say so. The slab is Ti30Si60, with its lowest 50 atoms held, in a cell of 1.36 nm² by 25 Å, with a dipole correction. Its k-mesh is 2×2 shifted for structures and 3×3 for energies, which are extrapolated from a Gaussian smearing of 0.2 eV. Each energy had a search for lower electronic states. rev-vdW-DF2's also tested for a magnet, and the other methods have spin only where it found one. Wavenumbers are with the slab held still, so by the reduced mass the stretch of a bond to one of its atoms is too low, by up to about half where that atom is much the lighter. Reactants and products are each at their lowest found, and apart, from runs that aren't among those timed here. Atoms count as bonded within 1.22 times the sum of their covalent radii plus 0.1 Å, and hollows of different stacking aren't told apart.", "search": "The learned potential PET-MAD began 18 scans and 40 guesses with the bonds half made, and refined the lowest, which it also tried at 24 other places. Another learned potential climbed from 32 copies of the lowest tops. DFT tried 2 of the lowest paths, and a lower one may exist. Moves between sites and conformers are taken to be faster than the step. One calculator jumped between all these structures, which is the likely cause of any warning on its trajectory's energy.", "known_errors": ["Against 15 barriers of small molecules on Ru, Rh, Ir and NiAl, derived from measurements (three are those of functionals that match molecular beams, one of them RPBE), the mean absolute error was 0.41 eV (46% of the mean size) in rev-vdW-DF2, 0.50 (55%) in r²SCAN+rVV10, 0.35 (39%) in optB88-vdW and 0.16 (18%) in RPBE. On average rev-vdW-DF2 put the 7 from the gas 0.56 eV (77%) too low, the 5 splittings on the surface 0.29 eV (31%) too low and the 3 recombinations 0.28 eV (22%) too high. In rev-vdW-DF2, 29 differences between them of over 0.2 eV (0.87 on average) were 58% off, and 86% had the right sign. So rev-vdW-DF2 missed our pass mark (0.2 eV and 25%, with differences under 50% off and 85% right in sign). RPBE met it. Trends between faces are barely tested. No measured case had a halogen, a precursor or a large ligand, or was on Mo or a silicide.", "In all 26 whole reactions that were checked against tabulated enthalpies (of metal halides, carbonyls and RuO₄), all four methods put the way from the gaseous precursor to the film too far uphill, by a mean 1.6 to 1.9 eV a molecule (47% to 57% of the mean size). Their spread doesn't show this error, and how it's shared among the steps is unknown.", "A random 162 steps were searched again on PET-MAD alone, about three times as hard and from another seed. In rev-vdW-DF2 its top was over 0.1 eV lower (about 14% of a typical barrier) in 24, and that much higher in 11. Only 10 of the lower ones were converged saddles that lead to the products, and those were at most 0.5 eV lower.", "As a test of the program alone, VASP made r²SCAN+rVV10 single points on the same structures for 1099 steps of smaller fragments without spin. Its barriers differed from our DFT code's by a mean 0.004 eV (0.6% of their mean size), and by at most 0.03."], "outcome": "The top is a saddle that was converged on DFT's forces, with a negative curvature along its mode. DFT relaxations from its two sides gave the structures before and after it. Those could stop at 0.05 eV/Å, so either may be a shelf and no true minimum.", "top_above_the_reactants_eV": {"rev-vdW-DF2": 0.1, "r²SCAN+rVV10": 0.16, "optB88-vdW": 0.07, "RPBE": 0.05, "range": "0.11 eV, of values near zero (0.09 eV without RPBE)"}, "reaction_energy_eV": {"rev-vdW-DF2": -0.77, "r²SCAN+rVV10": -0.81, "optB88-vdW": -0.76, "RPBE": -0.78, "range": "0.05 eV, 6% of their mean size (0.05 eV without RPBE)", "signs": "agree"}, "rates": {"about": "By transition-state theory, at kT/h over the highest in free energy of the top and the two sides, with no tunnelling, diffusion or count of equivalent paths. Where two fragments meet, a constant is per site, and is to be multiplied by both coverages. The adsorbate's atoms vibrate harmonically on a rigid slab, with imaginary modes and those under 50 cm⁻¹ raised to that, which understates the entropy of what is loosely bound.", "°C": [200, 300, 400], "forward": {"rev-vdW-DF2_zero_point_change_to_the_top_eV": 0.0, "rev-vdW-DF2_prefactor_over_the_top_at_300_°C_per_s": "2.8e+12", "log10_rate_constant_per_s": {"rev-vdW-DF2": [11.3, 11.5, 11.7], "r²SCAN+rVV10": [10.7, 11.0, 11.2], "optB88-vdW": [11.7, 11.8, 11.9], "RPBE": [11.9, 12.0, 12.1], "range": [1.2, 1.0, 0.9], "range_without_RPBE": [1.0, 0.8, 0.7]}}, "backward": {"rev-vdW-DF2_zero_point_change_to_the_top_eV": -0.01, "rev-vdW-DF2_prefactor_over_the_top_at_300_°C_per_s": "4.6e+12", "log10_rate_constant_per_s": {"rev-vdW-DF2": [3.5, 5.1, 6.2], "r²SCAN+rVV10": [2.4, 4.2, 5.5], "optB88-vdW": [3.9, 5.4, 6.5], "RPBE": [3.9, 5.4, 6.5], "range": [1.5, 1.2, 1.0], "range_without_RPBE": [1.5, 1.2, 1.0]}}}, "in_rev-vdW-DF2": {"apart": {"Ti(CH3)Cl*": "Ti to 4 Si and 2 Ti; C to 1 Si", "TiCl*": "Ti to 4 Si and 2 Ti", "CH3*": "C to 1 Si; H to 1 Ti"}, "along_the_path": {"before": {"eV_against_the_top_on_the_structures_mesh": -0.08, "parting_Ti1–C2_Å": 2.5, "bonded": "Ti to 4 Si and 2 Ti; C to 1 Si"}, "top": {"eV_against_the_top_on_the_structures_mesh": 0.0, "parting_Ti1–C2_Å": 3.12, "bonded": "Ti to 4 Si and 2 Ti; C to 1 Si"}, "after": {"eV_against_the_top_on_the_structures_mesh": -0.03, "parting_Ti1–C2_Å": 3.51, "bonded": "Ti to 4 Si and 2 Ti; C to 1 Si"}}, "at_the_top": {"bonds_to_the_slab_Å": {"Ti1–Si(s)": [2.5, 2.6, 2.66, 2.83], "Ti1–Ti(s)": [2.8, 2.87], "C2–Si(s)": [1.95]}, "own_bonds_Å": {"C2–H3": 1.1, "C2–H4": 1.1, "C2–H5": 1.1, "Ti1–Cl6": 2.24}, "bader_charge_e": 0.02, "bader_charges_e": {"Ti1": 1.2, "C2": -0.66, "H3": 0.03, "H4": 0.02, "H5": 0.03, "Cl6": -0.6}, "work_function_eV": {"clean": 4.95, "with_it": 5.07}, "d_band_centre_of_the_bonded_atoms_when_clean_eV": 1.01, "largest_move_of_a_slab_atom_Å": 0.21, "wavenumbers_cm-1": "45i 43 95 119 140 151 179 224 414 471 717 727 1207 1374 1392 2920 3000 3019", "structure_Å": "Ti1 0.00 0.00 0.69; C2 -2.90 0.60 1.68; H3 -3.06 1.69 1.78; H4 -3.82 0.06 1.95; H5 -2.11 0.31 2.39; Cl6 0.61 0.26 2.83; Si(s) -0.39 -0.39 -1.92; Ti(s) -0.61 2.17 -1.09; Ti(s) 2.13 -0.22 -1.11; Si(s) -2.44 0.21 -0.17; Si(s) 0.43 -2.26 -0.30; Si(s) 1.76 2.12 0.03"}}, "run_times": ["a search for a fragment's poses with the learned potential PET-MAD (96 atoms): 425 s on 16 vCPUs (Intel Xeon).", "a search for a step's saddles with the learned potential PET-MAD (96 atoms): 1,117 s on 16 vCPUs (Intel Xeon).", "rev-vdW-DF2 search for a saddle and its ends in our DFT code, with the learned potential PET-MAD choosing the steps (96 atoms): 605 s on 16 vCPUs (AMD EPYC).", "rev-vdW-DF2 relaxation of a slab in our DFT code (90 atoms): 52 s on 16 vCPUs (Intel Xeon).", "rev-vdW-DF2 single point on a slab in our DFT code, with a search for lower electronic states, 3 runs (90 to 96 atoms): 31 to 1,031 s each on 16 vCPUs (AMD EPYC, Intel Xeon).", "r²SCAN+rVV10 single point on a slab in our DFT code, with a search for lower electronic states, 2 runs (90 to 96 atoms): 119 to 197 s each on 16 vCPUs (AMD EPYC).", "optB88-vdW single point on a slab in our DFT code, with a search for lower electronic states, 2 runs (90 to 96 atoms): 33 to 72 s each on 16 vCPUs (AMD EPYC).", "RPBE single point on a slab in our DFT code, with a search for lower electronic states, 2 runs (90 to 96 atoms): 44 to 71 s each on 16 vCPUs (AMD EPYC, Intel Xeon).", "searches for saddles and their ends with a learned potential, and not DFT (96 atoms): 32 s on one shared H100.", "rev-vdW-DF2 force constants of an adsorbate by finite differences in our DFT code (96 atoms): 626 s on 16 vCPUs (AMD EPYC)."]}